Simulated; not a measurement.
{"formula": "C22H16N6O10Zn", "space_group": "P-1", "property": "refractive index and optical absorption", "method": {"name": "r²SCAN+rVV10 by independent particles, moved to HSE06's gap, without excitons, local fields, phonons or spin–orbit coupling", "program": "dft", "known_error": "In our tests on three crystals of molecules or rare-gas atoms the refractive index was 6 to 9% too high, partly because their relaxed cells are denser than the measured ones."}, "notes": ["Local fields, which are strong in a molecule or a molecular ion, would lower the index most along its bonds, and can halve the birefringence, though they hardly changed a carbonate's.", "The onsets rest on HSE06's gap, which is too narrow in such crystals, and leave out excitons, which lower a real edge and so take back much of that error, or reverse it. In our two tests, that gap lay 0.3 and 0.4 eV above the measured edge of absorption.", "Coordinates of k are in the reciprocal axes of the conventional cell.", "The remaining notes are on the crystal's structure and ground state.", "In a crystal of molecules, the gap in r²SCAN+rVV10 was typically 35 to 45% narrower than by G₀W₀ in our tests."], "values": {"refractive_index_at_long_wavelengths": 1.83, "electronic_permittivity": 3.33, "refractive_index_at_589_nm": 1.89, "refractive_index_at_589_nm_by_polarisation": {"at 28° from a": 1.5, "at 19° from c": 2.01, "at 33° from b": 2.11}, "birefringence_at_long_wavelengths": 0.524, "birefringence_at_589_nm": 0.607, "abbe_number": 17, "onset_of_direct_absorption_at_1_per_μm_eV": 3.62, "onset_above_band_gap_eV": 0.4, "onset_of_direct_absorption_at_10_per_μm_eV": 4.32, "direct_absorption_at_589_nm_per_μm": 0, "efficiency_of_an_ideal_solar_cell_0.5_μm_thick_by_direct_absorption_percent": 1.0}, "structure": {"cell": {"a": 6.804, "b": 7.874, "c": 10.198, "alpha": 96.14, "beta": 91.23, "gamma": 94.56}, "sites": [["Zn", "1a", 0, 0, 0], ["C", "2i", 0.0255, 0.8266, 0.2303], ["C", "2i", 0.0261, 0.7241, 0.3333], ["C", "2i", 0.0663, 0.4393, 0.6879], ["C", "2i", 0.1337, 0.9911, 0.2713], ["C", "2i", 0.1433, 0.8234, 0.4471], ["C", "2i", 0.1431, 0.3773, 0.9102], ["C", "2i", 0.1524, 0.4891, 0.8132], ["C", "2i", 0.2072, 0.9926, 0.4001], ["C", "2i", 0.274, 0.254, 0.2484], ["C", "2i", 0.3226, 0.1355, 0.4557], ["C", "2i", 0.3551, 0.2682, 0.376], ["O", "2i", 0.1793, 0.7767, 0.5538], ["O", "2i", 0.2602, 0.9093, 0.9327], ["O", "2i", 0.4091, 0.6886, 0.0827], ["O", "2i", 0.4433, 0.6436, 0.2878], ["O", "2i", 0.4454, 0.1133, 0.7738], ["N", "2i", 0.0535, 0.2173, 0.8893], ["N", "2i", 0.1611, 0.1146, 0.1938], ["N", "2i", 0.4691, 0.7388, 0.1994], ["H", "2i", 0.0733, 0.5278, 0.6133], ["H", "2i", 0.2105, 0.4178, 1.0066], ["H", "2i", 0.2257, 0.6163, 0.8364], ["H", "2i", 0.3024, 0.3588, 0.189], ["H", "2i", 0.3381, 0.8447, 0.9895], ["H", "2i", 0.3476, 0.9864, 0.8856], ["H", "2i", 0.3851, 0.1449, 0.5553], ["H", "2i", 0.4456, 0.3839, 0.4115]], "relaxed_in": "r²SCAN+rVV10", "starting_structure": "a measured one from the Crystallography Open Database"}, "ground_state": {"method": "r²SCAN+rVV10", "program": "dft", "energy_above_hull_meV_per_atom": 372, "magnetic_order": "none"}, "notes_on_the_results": {"notes": ["Every transition is moved up by 1.06 eV, which makes the least direct gap 3.32 eV, as in HSE06. The band gap in HSE06 is 3.22 eV, and without phonons nothing is absorbed between the two.", "The transition across r²SCAN+rVV10's least direct gap, at a point near k = (0.03, 0.09, −0.47), is forbidden or nearly so: its Kane energy 2|p|²/m is under 0.01 eV. The first transition at that point whose mean Kane energy is 1 eV or more lies 1.23 eV higher.", "Direct absorption that is under 1 per μm, but can still matter in a thick piece, begins at the least direct gap of 3.32 eV.", "Some polarisation reaches 1 per μm at 3.61 eV, and at 3.82 eV all of them do, a spread of 0.21 eV. The first polarisation lies at 24° from b and the last at 18° from a, 76° apart.", "Up to 10 eV, the mean ε₂, smoothed by 0.1 eV, has 5 peaks, of which the lowest in energy and the most prominent are 0.54 at 3.8 eV, 5.2 at 4.5 eV, 4.7 at 5.5 eV and 3.4 at 6.7 eV.", "The remaining notes are on the crystal's structure and ground state.", "Its volume ends 7% smaller than in the measured structure from which it began. The calculation leaves out thermal and zero-point expansion."]}, "run_times": {"this_property": ["HSE06 single point with band energies (55 atoms, 18 k-points, bands at 8 k-points): 82 s on 32 vCPUs (AMD EPYC).", "r²SCAN+rVV10 single point with independent-particle optics (55 atoms, 32 k-points, 8-point k-mesh for the optics, 235 bands, k·p interpolation between the k-points): 76 s on 16 vCPUs (Intel Xeon).", "r²SCAN+rVV10 single point with independent-particle optics (55 atoms, 32 k-points, 1 k-point for the optics, 71 empty bands): 52 s on 16 vCPUs (Intel Xeon).", "Together these used 78 vCPU-minutes."]}}